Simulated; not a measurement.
{"formula": "LaAu2Ga3", "space_group": "C2/m", "property": "orbital make-up of the electronic states", "method": {"name": "r²SCAN, with Löwdin's projections of the states", "program": "our DFT code", "known_error": "In our tests on 61 crystals, our DFT code and VASP agreed within 0.05 eV on a centre and 1 point on a share nine times in ten, but another choice of orbitals often changes a share by 10 to 60% of itself, and typically moves a centre by 0.1 eV, or by 0.3 for an early metal's d and 0.7 for a metal's p."}, "notes": ["Our DFT code projects the states on free atoms' orbitals, made orthogonal by Löwdin's method, and our own script averages over energy, so counts and shares are approximate.", "A shell's centre is the mean energy of the middle 80% of its filled states, over all its element's atoms, and its marks are the means around their 10% and 90% points. Its count includes its share of the bonds, so a formally empty shell has one too.", "Energies are from the Fermi level, and states are counted down to −12 eV, or −17 for La 5d, Ga 4s and Ga 4p. A shell may have gaps between its marks, so its centre is a mean and needn't be a level. Weight in a distant band can pull a mark far out, and the centre too.", "Densities of states are of both spins, and are converged to about 5%, except beside narrow peaks and in dips. Those at the Fermi level are averaged over about 0.1 eV, so beside a steep edge they take in its tail.", "The rest of the states lies in shells that aren't named, such as most elements' outer s, or in no orbital, as between the atoms. Most metals' empty p shells aren't projected on, so their neighbours' counts and shares take in part of that weight.", "The d shell of La is wide enough to take in part of the neighbours' states, so its weight in the filled states and at the Fermi level can be too high.", "The f shell of La is empty in the free atom, so its count is mixed in from other states, and its weight in the filled states and at the Fermi level depends much on the projection.", "These states are calculated without spin–orbit coupling, which would split Au 5d."], "caution": "The crystal's structure or ground state is in some doubt; see the notes after the results.", "values": {"filled_shells": {"La 5d": {"electrons_per_atom": 2.2, "centre_eV": -2.43, "lower_mark_eV": -6.9, "upper_mark_eV": -0.3}, "La 4f": {"electrons_per_atom": 0.2, "centre_eV": -1.7, "lower_mark_eV": -5.6, "upper_mark_eV": -0.2}, "Au 5d": {"electrons_per_atom": 9.5, "centre_eV": -5.29, "lower_mark_eV": -6.5, "upper_mark_eV": -3.8}, "Ga 4s": {"electrons_per_atom": 1.2, "centre_eV": -6.4, "lower_mark_eV": -9.4, "upper_mark_eV": -1.8}, "Ga 4p": {"electrons_per_atom": 2.1, "centre_eV": -3.38, "lower_mark_eV": -7.7, "upper_mark_eV": -0.5}}, "states_at_the_fermi_level_per_eV_per_atom": 0.44, "mean_states_per_eV_per_atom_in_ranges_from_the_fermi_level": {"−1.5 to 0 eV": 0.45, "−0.3 to 0 eV": 0.42, "0 to 0.3 eV": 0.48, "0 to 1.5 eV": 0.36}, "shares_at_the_fermi_level_percent": {"Ga 4p": 44, "La 5d": 28, "Au 5d": 7, "Ga 4s": 5, "La 4f": 5, "the rest": 10}, "states_at_the_fermi_level_per_eV_per_atom_of_its_element": {"La 5d": 0.75, "La 4f": 0.13, "Au 5d": 0.097, "Ga 4s": 0.046, "Ga 4p": 0.39}}, "structure": {"cell": {"a": 15.771, "b": 4.431, "c": 7.746, "beta": 113.2}, "sites": [["La", "4i", 0.1469, 0, 0.0977], ["Au", "4i", 0.175, 0, 0.6433], ["Au", "4i", 0.4824, 0, 0.8101], ["Ga", "4i", 0.0074, 0, 0.3447], ["Ga", "4i", 0.3194, 0, 0.5504], ["Ga", "4i", 0.3583, 0, 0.2118]], "relaxed_in": "r²SCAN", "starting_structure": "a calculated one from the Alexandria database"}, "ground_state": {"method": "r²SCAN", "program": "our DFT code", "energy_above_hull_meV_per_atom": 84, "magnetic_order": "none"}, "notes_on_the_results": {"notes": ["Within 1.5 eV of the Fermi level the density of states, per eV and atom and averaged over about 0.1 eV, is highest (0.53) at the upper end of that range. Within 1.5 eV of the Fermi level it is lowest (0.25) at +1.05 eV.", "The remaining notes are on the crystal's structure and ground state.", "The crystal's relaxation moved far from the starting structure."]}, "run_times": {"this_property": ["Our DFT code, r²SCAN single point with density of states (12 atoms, 405 k-points, 2,304-point k-mesh for the density of states): 3.9 min on 16 vCPUs (Intel Xeon)."]}}